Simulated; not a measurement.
{"guest": "N", "face": "Ru(10-15)", "about": "N on the face and between the atoms under it. That bears on whether it gathers at the face of a growing film of Ru, or is buried in it. The face was cut from the crystal with a = 2.71, c = 4.28 Å. It has narrow (0001) terraces, between steps of both close-packed sorts.", "coverage": "10 N atoms in the cell, or 9.9 on each nm². One goes under the face while the others stay on their sites.", "method": "Plane-wave PAW DFT in VASP 6.6.1, with its usual datasets at 450 eV. rev-vdW-DF2 made the structures, from the proposals of the learned potential PET-MAD. RPBE, BEEF-vdW and r²SCAN+rVV10 are single points on those, with all lengths scaled to each one's own lattice. The face is an ideal one, in a small cell with no other defect, and energies are electronic unless they say otherwise. The slab is Ru78, 9.6 Å thick with its lowest 21 atoms held, in a cell of 1.01 nm² by 23.3 Å. Its k-mesh is 2×3 shifted for structures and 3×4 shifted for energies, which are extrapolated from a Gaussian smearing of 0.2 eV, and have a dipole correction. The slab's runs have no spin, and each state was tested for a magnet from one start in rev-vdW-DF2. Against rev-vdW-DF2's, lengths are +0.9% in RPBE, +0.8% in BEEF-vdW, -0.3% in r²SCAN+rVV10. A depth is measured from the surface that a ball of radius 4 Å traces as it rolls over the film's nuclei. An atom is on the face where that is negative, shallow down to 2.15 Å, and deep from there to 4.3 Å.", "search": "PET-MAD relaxed 64 layers on the lone atom's sites, and DFT 3 of them. The layer is the lowest whose atoms all stay apart and on the face. The atom that goes under is PET-MAD's most weakly bound, among those whose removal moves no other by over 0.9 Å, if there are any. PET-MAD relaxed 480 starts of that atom, on the face and under it, and found 138 minima that leave the other atoms on their sites. DFT relaxed the lowest few of each zone, and also started in up to three shallow holes where PET-MAD has no minimum. A zone's state is the lowest that ended there. Any structure in which whole planes of the film had slid was set aside, even if lower, since these values are for the unfaulted film. PET-MAD then tried 96 bands between near minima, and 48 pushes of the atom. A top is the highest saddle that DFT converged on the lowest route that was found between two states, and was followed down on both sides. A route may begin at any site on the face whose depth is less than −0.8 Å, since moves along the face are taken to be easier. A lower state or route may exist, and a hop this near the face needn't have the bulk's barrier. Last, as a test, each buried state with a film atom over 0.6 Å off its clean site was shaken at random, by about 0.08 Å an atom, and relaxed again. One such shake can miss an unstable state.", "known_errors": ["Our check against measurements, mostly quoted ones, had only lone atoms in pure metals, with no halogen and only two on a lattice site. It added the interstitials' zero-point energies. For the deepest H's energy against the enthalpy of solution in the bulk, in 14 cases (H), rev-vdW-DF2 was off by a mean 0.11 eV (24% of their mean size), and by 21% in the changes between them, which met our mark. The first figure is 42% in RPBE, 52% in BEEF-vdW and 23% in r²SCAN+rVV10. For the face's state against the deepest, beside the enthalpy of segregation, in 15 cases (C, S, Si and H), rev-vdW-DF2 was off by a mean 0.29 eV (23% of their mean size), and by 56% in the changes between them, which missed our mark. The first figure is 25% in RPBE, 25% in BEEF-vdW and 30% in r²SCAN+rVV10. Those on a lattice site were off by 0.70 eV (50%) and 0.75 eV (79%), against measurements that we had marked beforehand as weak.", "For the barriers against measured ones, most of which are of diffusion in the bulk and were set beside the inner hop's, in 15 cases (C, H, N and O), rev-vdW-DF2 was off by a mean 0.24 eV (18% of their mean size), and by 34% in the changes between them, which missed our mark. The first figure is 17% in RPBE, 19% in BEEF-vdW and 19% in r²SCAN+rVV10.", "In random samples, the differences between a case's states and tops moved by a mean 0.01 eV (1% of their mean size) and at most 0.10 eV, in 174 cases, with two more k-points each way in rev-vdW-DF2. Lone atoms' formation energies then moved by a mean 0.01 eV (1% of their mean size) and at most 0.14 eV, in 171 cases. The Bader charges' grid wasn't tested.", "Our DFT code, a second code with its own datasets, differed on the energies between states and tops by a mean 0.02 eV (1% of their mean size) and at most 0.14 eV, in 122 cases, and in r²SCAN+rVV10 by a mean 0.02 eV (1% of their mean size) and at most 0.15 eV, in 122 cases. It didn't repeat the formation energies.", "On lattice sites, a larger slab moved those differences in rev-vdW-DF2 by a mean 0.11 eV (13% of their mean size) and at most 0.53 eV, in 18 cases, and the formation energies by a mean 0.09 eV (5% of their mean size) and at most 0.59 eV, in 20 cases.", "Between the atoms, a larger slab moved those differences in rev-vdW-DF2 by a mean 0.08 eV (4% of their mean size) and at most 0.37 eV, in 9 cases, and the formation energies by a mean 0.05 eV (4% of their mean size) and at most 0.20 eV, in 9 cases.", "With three times the starts, on the same potential, 1 of 119 states and 1 of 15 tops were new or over 0.05 eV lower."], "states": {"on the face": {"mean_formation_energy_eV": {"from": "NH3 less 3/2 H2, in the gas", "rev-vdW-DF2": 0.27, "RPBE": 0.68, "BEEF-vdW": 0.48, "r²SCAN+rVV10": 0.37, "range": "0.41 eV, 91% of their mean size", "signs": "agree"}, "in_rev-vdW-DF2": {"depth_Å": -1.0, "height_over_the_clean_face's_outermost_atoms_Å": -0.13, "nearest_neighbours_Å": {"Ru": [1.88, 1.98, 1.98]}, "nearest_other_guest_Å": 2.72, "bader_charge_e": -0.78, "largest_move_of_a_film_atom_Å": 0.32, "strain_energy_of_the_film_without_its_guests_on_the_structures_mesh_eV": 2.31, "wavenumbers_cm-1": "458 526 549", "it_and_its_neighbours_Å": "N 0.00 0.00 -0.13; Ru -1.79 -0.19 -0.68; Ru 0.58 -1.30 -1.51; Ru 0.29 1.39 -1.50; N 4.04 -2.29 0.72; N 0.56 -2.66 -0.10; N 3.39 3.11 0.78; N -3.09 2.25 1.10; N -5.23 -0.57 0.40; N 3.74 0.40 0.71; N -2.52 -2.86 1.11; N -0.06 2.72 -0.10; N -5.22 -4.65 -0.08"}}, "shallow": {"energy_over_that_on_the_face_eV": {"rev-vdW-DF2": 0.02, "RPBE": 0.15, "BEEF-vdW": 0.1, "r²SCAN+rVV10": -0.03, "range": "0.18 eV, of values near zero", "signs": "too near zero to tell"}, "in_rev-vdW-DF2": {"depth_Å": 1.6, "height_over_the_clean_face's_outermost_atoms_Å": -1.73, "nearest_neighbours_Å": {"Ru": [1.92, 1.93, 1.93, 1.95]}, "nearest_other_guest_Å": 3.07, "bader_charge_e": -0.86, "largest_move_of_a_film_atom_Å": 0.92, "strain_energy_of_the_film_without_its_guests_on_the_structures_mesh_eV": 4.55, "wavenumbers_cm-1": "552 589 745", "it_and_its_neighbours_Å": "N 0.00 0.00 -1.73; Ru 0.74 -0.03 0.03; Ru 1.10 0.13 -3.31; Ru -1.28 1.30 -2.37; Ru -1.03 -1.51 -2.40; N 5.52 3.32 0.74; N 2.20 3.14 -0.11; N 5.80 0.60 0.81; N -0.70 -0.20 1.25; N -2.73 -2.99 0.44; N 6.05 -2.11 0.70; N -0.95 2.77 1.13; N 2.78 0.19 -0.03; N -3.67 0.97 -0.07"}}, "deep": {"energy_over_that_on_the_face_eV": {"rev-vdW-DF2": 0.99, "RPBE": 1.08, "BEEF-vdW": 1.05, "r²SCAN+rVV10": 1.01, "range": "0.09 eV, 9% of their mean size", "signs": "agree"}, "in_rev-vdW-DF2": {"depth_Å": 2.18, "height_over_the_clean_face's_outermost_atoms_Å": -2.89, "nearest_neighbours_Å": {"Ru": [1.97, 1.99, 1.99, 2.04, 2.07, 2.16]}, "nearest_other_guest_Å": 3.47, "bader_charge_e": -1.02, "largest_move_of_a_film_atom_Å": 0.41, "strain_energy_of_the_film_without_its_guests_on_the_structures_mesh_eV": 3.66, "wavenumbers_cm-1": "451 489 528", "it_and_its_neighbours_Å": "N 0.00 0.00 -2.89; Ru -1.22 -0.11 -1.35; Ru 1.44 -1.24 -2.30; Ru 1.07 1.60 -2.38; Ru -0.96 -1.51 -3.86; Ru -1.27 1.32 -3.86; Ru 1.14 0.16 -4.71; N -4.51 0.92 0.74; N 4.81 0.70 -0.11; N -4.30 -1.82 0.80; N 2.00 -2.60 1.15; N -0.98 2.66 0.47; N -4.01 -4.51 0.70; N 1.66 0.33 1.16; N 5.11 -2.27 -0.13; N -1.13 -1.52 0.02"}}}, "barriers": {"rates": "By transition-state theory for one atom, at kT/h over the highest in free energy of the top and the two states, with no tunnelling or count of equivalent paths. Only that atom vibrates, harmonically and as in rev-vdW-DF2, with modes under 50 cm⁻¹ raised to that. At a top it has the two modes across its own motion.", "°C": [200, 300, 400], "from the face to the shallow state": {"route": "PET-MAD's route has 5 saddles, of which DFT tried the highest 4. DFT tried the tops of 3 routes.", "inward": {"barrier_eV": {"rev-vdW-DF2": 1.57, "RPBE": 1.56, "BEEF-vdW": 1.51, "r²SCAN+rVV10": 1.57, "range": "0.06 eV, 4% of their mean size"}, "rev-vdW-DF2_zero_point_change_to_the_top_eV": -0.02, "rev-vdW-DF2_prefactor_at_300_°C_per_s": "7.5e+12", "log10_rate_constant_per_s": {"rev-vdW-DF2": [-3.6, -0.7, 1.3], "RPBE": [-3.6, -0.7, 1.4], "BEEF-vdW": [-3.0, -0.2, 1.8], "r²SCAN+rVV10": [-3.7, -0.7, 1.3], "range": [0.7, 0.5, 0.5]}}, "outward": {"barrier_eV": {"rev-vdW-DF2": 1.55, "RPBE": 1.42, "BEEF-vdW": 1.41, "r²SCAN+rVV10": 1.6, "range": "0.19 eV, 13% of their mean size"}, "rev-vdW-DF2_zero_point_change_to_the_top_eV": -0.04, "rev-vdW-DF2_prefactor_at_300_°C_per_s": "9.8e+12", "log10_rate_constant_per_s": {"rev-vdW-DF2": [-3.1, -0.3, 1.7], "RPBE": [-1.7, 0.9, 2.7], "BEEF-vdW": [-1.6, 1.0, 2.8], "r²SCAN+rVV10": [-3.7, -0.7, 1.3], "range": [2.1, 1.7, 1.5]}}, "top_in_rev-vdW-DF2": {"depth_Å": 0.21, "height_over_the_clean_face's_outermost_atoms_Å": -0.73, "nearest_neighbours_Å": {"Ru": [1.86, 1.88, 1.89, 1.94]}, "nearest_other_guest_Å": 2.73, "bader_charge_e": -0.88, "largest_move_of_a_film_atom_Å": 0.71, "strain_energy_of_the_film_without_its_guests_on_the_structures_mesh_eV": 5.18, "wavenumbers_cm-1": "532 662", "it_and_its_neighbours_Å": "N 0.00 0.00 -0.73; Ru 1.07 1.43 -0.20; Ru -1.43 -0.18 0.48; Ru 1.09 -1.54 -0.80; Ru -0.68 -0.23 -2.53; N -5.76 -3.49 0.74; N 2.69 4.34 -0.12; N 6.17 1.88 0.80; N -0.84 1.23 1.56; N -2.46 -1.81 0.47; N -6.13 -0.82 0.70; N 0.34 -3.92 1.07; N 3.10 1.43 -0.09; N -3.32 2.27 -0.11"}, "minima_on_its_two_sides_in_rev-vdW-DF2": {"outer": {"is": "with a further guest on another site", "depth_Å": -0.33, "eV_against_the_top_on_the_structures_mesh": -0.97}, "inner": {"is": "shallow", "depth_Å": 0.48, "eV_against_the_top_on_the_structures_mesh": -0.38}}}, "from the shallow state to the deep state": {"route": "PET-MAD's route has 10 saddles, of which DFT tried the highest 4. DFT tried the tops of 2 routes.", "inward": {"barrier_eV": {"rev-vdW-DF2": 2.04, "RPBE": 1.85, "BEEF-vdW": 1.89, "r²SCAN+rVV10": 2.11, "range": "0.26 eV, 13% of their mean size"}, "rev-vdW-DF2_zero_point_change_to_the_top_eV": -0.03, "rev-vdW-DF2_prefactor_at_300_°C_per_s": "8.4e+12", "log10_rate_constant_per_s": {"rev-vdW-DF2": [-8.6, -4.8, -2.1], "RPBE": [-6.5, -3.1, -0.7], "BEEF-vdW": [-6.9, -3.4, -1.0], "r²SCAN+rVV10": [-9.2, -5.3, -2.6], "range": [2.7, 2.2, 1.9]}}, "outward": {"barrier_eV": {"rev-vdW-DF2": 1.07, "RPBE": 0.91, "BEEF-vdW": 0.94, "r²SCAN+rVV10": 1.06, "range": "0.16 eV, 16% of their mean size"}, "rev-vdW-DF2_zero_point_change_to_the_top_eV": 0.0, "rev-vdW-DF2_prefactor_at_300_°C_per_s": "6.0e+12", "log10_rate_constant_per_s": {"rev-vdW-DF2": [1.4, 3.4, 4.8], "RPBE": [3.0, 4.8, 6.0], "BEEF-vdW": [2.8, 4.5, 5.8], "r²SCAN+rVV10": [1.5, 3.5, 4.9], "range": [1.6, 1.4, 1.2]}}, "top_in_rev-vdW-DF2": {"depth_Å": 1.11, "height_over_the_clean_face's_outermost_atoms_Å": -1.66, "nearest_neighbours_Å": {"Ru": [1.87, 1.87, 1.9, 2.03]}, "nearest_other_guest_Å": 2.87, "bader_charge_e": -0.95, "largest_move_of_a_film_atom_Å": 0.59, "strain_energy_of_the_film_without_its_guests_on_the_structures_mesh_eV": 4.97, "wavenumbers_cm-1": "694 740", "it_and_its_neighbours_Å": "N 0.00 0.00 -1.66; Ru 1.61 0.27 -2.57; Ru -1.11 1.50 -1.49; Ru -0.80 -1.63 -1.10; Ru 0.67 0.17 0.25; N -3.89 -3.07 0.81; N 5.53 -3.29 -0.13; N -4.52 2.33 0.87; N 1.81 1.45 1.04; N -0.19 -1.43 0.82; N -4.18 -0.37 0.73; N 2.48 -3.74 1.17; N 4.96 1.88 -0.15; N -1.35 2.79 -0.01"}, "minima_on_its_two_sides_in_rev-vdW-DF2": {"outer": {"is": "shallow", "depth_Å": 0.56, "eV_against_the_top_on_the_structures_mesh": -0.92}, "inner": {"is": "shallow", "depth_Å": 1.5, "eV_against_the_top_on_the_structures_mesh": -1.04}}}}, "doubts": ["Some of these results are doubtful; see the notes after them."], "notes_on_the_results": {"doubts": ["The state on the face isn't the lowest that was found. A structure with two guests bonded lies 0.59 eV lower, in rev-vdW-DF2 on the structures' mesh, and such structures weren't sought for themselves.", "The top before the shallow state is mainly a motion of other atoms than the one that goes in, so its prefactors are rough."]}, "run_times": ["rev-vdW-DF2 single points on a crystal at several volumes in VASP (2 atoms): 370 s on 16 vCPUs (AMD EPYC).", "RPBE single points on a crystal at several volumes in VASP (2 atoms): 45 s on 16 vCPUs (AMD EPYC).", "BEEF-vdW single points on a crystal at several volumes in VASP (2 atoms): 384 s on 16 vCPUs (AMD EPYC).", "r²SCAN+rVV10 single points on a crystal at several volumes in VASP (2 atoms): 132 s on 16 vCPUs (AMD EPYC).", "a search with the learned potential PET-MAD, 9 runs (78 to 88 atoms): 27 to 7,986 s each on 16 vCPUs (AMD EPYC).", "rev-vdW-DF2 relaxation of a slab in VASP, with the learned potential PET-MAD choosing the steps, 22 runs (78 to 88 atoms): 1,281 to 4,898 s each on 16 vCPUs (AMD EPYC, Intel Xeon).", "rev-vdW-DF2 single point on a slab in VASP, with Bader's charges by critic2, 9 runs (78 to 88 atoms): 1,188 to 2,202 s each on 16 vCPUs (AMD EPYC, Intel Xeon).", "RPBE, BEEF-vdW and r²SCAN+rVV10 single points on a slab in VASP, 6 runs (78 to 88 atoms): 8,156 to 12,280 s each on 16 vCPUs (AMD EPYC, Intel Xeon).", "rev-vdW-DF2 test for spin in VASP (78 atoms): 2,540 s on 16 vCPUs (AMD EPYC).", "rev-vdW-DF2 test for spin, force constants of a guest, and single point without it in VASP, 6 runs (88 atoms): 5,749 to 8,325 s each on 16 vCPUs (AMD EPYC).", "rev-vdW-DF2 search for a saddle in VASP, with the learned potential PET-MAD choosing the steps, 14 runs (88 atoms): 2,995 to 6,484 s each on 16 vCPUs (AMD EPYC, Intel Xeon).", "rev-vdW-DF2 relaxations from a saddle's two sides in VASP, with the learned potential PET-MAD choosing the steps, 3 runs (88 atoms): 7,711 to 10,421 s each on 16 vCPUs (AMD EPYC).", "rev-vdW-DF2 relaxation of a molecule, and its single points in four functionals, in VASP, 2 runs (2 to 4 atoms): 132 to 197 s each on 16 vCPUs (AMD EPYC, Intel Xeon)."]}